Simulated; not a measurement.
{"material": "anatase TiO₂ with 1 Be for Ti and 1 interstitial Be in 8 formula units, in the lowest arrangement found, stress-free", "wanted": "its permittivity, soft modes and gap, as a capacitor's dielectric", "series": ["anatase TiO₂ with 1 Be for Ti in 8 formula units, made neutral, in the lowest arrangement found, stress-free: what makes it neutral changes", "anatase TiO₂ with 1 M for Ti and 1 interstitial M in 8 formula units, in the lowest arrangement found, stress-free: M changes", "anatase TiO₂ with n times 1 Be for Ti and 1 interstitial Be, in the lowest arrangement found, stress-free: the share changes"], "method": "Plane-wave PAW DFT in VASP 6.6.1 (a patched build, r10), at 0 K and without spin, in a neutral periodic cell, Ti₇Be₂O₁₆. It has a cutoff of 600 eV, mostly the GW potentials, a correction for Pulay stress, and 8 k-points, moved a quarter of a step off Γ. The learned potential PET-MAD relaxed all 4 distinct arrangements of the added and missing atoms. It then searched for distortions from 37 shaken starts, and PBEsol relaxed its lowest 2 minima and went on from the lowest. As the cell repeats, its added Be atoms form endless rows of sites under 4 Å apart. Each functional relaxed the atoms and the lattice itself, and went on downhill wherever a vibration at Γ was unstable, alone or with a strain, whose stiffness was taken from the learned potential. So only distortions with this cell's period were tried. Force constants are by central differences: along all 72 directions in PBEsol, and along the soft and polar ones (17 in r²SCAN+rVV10 and 23 in the LDA) in the others, with PBEsol's between the rest. Optical permittivities and Born charges are by perturbation theory, which VASP doesn't have for meta-GGAs. So each permittivity that is labelled r²SCAN+rVV10 has that functional's structure and forces, but PBEsol's optical part and Born charges on that structure. For fields of 1 MV/cm, the atoms are relaxed at fixed strain under the field's forces on their zero-field Born charges, with the symmetry that the field leaves. Gaps are on a finer mesh through Γ. A hybrid's is for the r²SCAN+rVV10 structure, as PBEsol's gap there plus the hybrid's change from it on a coarse mesh. The dielectric-dependent hybrid is PBE0 with its share of exact exchange set to 1 over PBEsol's mean optical permittivity there.", "definitions": "Permittivities are relative and at fixed strain, for one domain with classical ions at 0 K, and have no part from moving walls, hopping defects or carriers. a, b and c are the conventional axes of the ideal anatase structure, as this cell deforms them. Where it shears them, values along a, b and c are along the three perpendicular directions that lie nearest to them. A mean is a third of the trace. A numerical range is for every force constant being 0.1 eV/Å² stiffer or softer, and a permittivity is given as over a value where a direction that carries a dipole is too flat to resolve. The permittivity between two fields is the change in electric displacement over the change in field, each applied to the relaxed cell. An axis's soft mode is the lowest transverse vibration that gives at least a tenth of the ions' permittivity along it, or else the one that gives most. Where several give about a tenth, a slight change in the forces can change which that is. A negative frequency is an imaginary one. A polar distortion is one that allows a polarisation which the ions on their ideal sites wouldn't, and may be only a dopant's off-centring. Shifts are from the nearest ideal sites, less the anions' mean shift. Their polarisation has no part from the electrons, and includes that of the atoms that move around a dopant or vacancy, which isn't ferroelectricity. Space groups hold within 0.012 Å, and coordinations are Hoppe's effective ones. A cell's framework is the bonds of the cations on Ti's sites, up to 1.3 times each one's mean length. The cell counts as its phase while it keeps most of the ideal framework's bonds, gains few others, and keeps roughly its shape, so it may be tilted, distorted, or rebuilt around a dopant.", "known_errors": ["Against measurements, where the first method is judged by marks that were set beforehand. In these checks alone, a cell with any polar distortion counts as having a 1/ε of 0, since none of the measured crystals is ferroelectric.", "1/ε of rutile, anatase, SnO₂ and GeO₂ at room temperature, in r²SCAN+rVV10, PBEsol and the LDA: 7 values are off by a mean 27%, 31% and 21%, or with signs −23%, −31% and −19% (mark 20%). That misses.", "1/ε of rutile, titanates and BaZrO₃ under 50 K, in r²SCAN+rVV10, PBEsol and the LDA: 6 values are off by a mean 32%, 49% and 31%, or with signs −27%, −49% and −2.7% (mark 20%). That misses.", "1/ε between undoped oxides or their axes, in r²SCAN+rVV10, PBEsol and the LDA: 20 changes are off by 23%, 24% and 26% of their mean size (mark 50%); the sign is right in 20, 20 and 20 of 20 (mark 80%). That passes. Scored again afterwards, with each polar cell's own permittivity: 20 changes are off by 24%, 26% and 26% of their mean size; the sign is right in 20, 19 and 20 of 20.", "1/ε with doping or alloying, in rutile, perovskites and MgO, where Al in rutile has only a sign, in r²SCAN+rVV10, PBEsol and the LDA: 7 changes are off by 132%, 122% and 136% of their mean size (mark 50%); the sign is right in 8, 5 and 7 of 10 (mark 80%). That misses. Scored again afterwards, with each polar cell's own permittivity: 7 changes are off by 62%, 72% and 63% of their mean size; the sign is right in 8, 6 and 7 of 10.", "SrTiO₃'s permittivity between ±1 MV/cm at room temperature, from a fit that is probably extrapolated, and which of two directions in rutile a field lowers more, in r²SCAN+rVV10, PBEsol and the LDA: 1 value is off by 39%, 54% and 17%, or with signs 39%, 54% and 17% (mark 30%); the sign is right in 1, 1 and 1 of 1 (mark 100%). That misses.", "Undoped oxides' soft modes at room temperature, in r²SCAN+rVV10, PBEsol and the LDA: 11 values are off by a mean 17%, 27% and 15%, or with signs −14%, −27% and −9% (mark 15%). That misses.", "Undoped oxides' lattice constants at room temperature, in r²SCAN+rVV10, PBEsol and the LDA: 12 values are off by a mean 0.2%, 0.3% and 1.2%, or with signs −0.2%, −0.3% and −1.2% (mark 0.5%). That passes.", "Undoped oxides' optical permittivity, which for the first method is PBEsol's on its structure, in r²SCAN+rVV10, PBEsol and the LDA: 7 values are off by a mean 15%, 16% and 15%, or with signs 15%, 16% and 15% (mark 10%). That misses.", "Undoped oxides' gaps, mostly optical ones, in HSE06, the dielectric-dependent hybrid, r²SCAN+rVV10, PBEsol and the LDA: 18 values are off by a mean 8%, 6%, 29%, 42% and 40%, or with signs −2.6%, 3.0%, −29%, −42% and −40% (mark 10%); 11 changes are off by 38%, 20%, 38%, 48% and 43% of their mean size (mark 50%); the sign is right in 10, 11, 10, 9 and 10 of 11 (mark 80%). That passes.", "A ferroelectric cell's permittivity is that of one frozen domain. So a dopant or strain that makes it more polar can lower it here, and yet raise it at room temperature, by bringing the Curie point nearer. No such permittivity has a check against measurements.", "A finer k-mesh moved a soft mode's force constant by up to 0.1 eV/Å² in rutile, anatase and SrTiO₃, which is about 3% of a permittivity of 100, and 30% of one of 1,000. Equivalent axes can differ by as much. Four cases were repeated whole on finer meshes, which moved their gaps by under 1%.", "In the first 63 repeats in Quantum ESPRESSO, with other potentials, PBEsol's 1/ε differed by a median 3%. Soft crystals differed more: KTaO₃'s permittivity was about 330 here and 2,500 there, and BaO's 109 and 75.", "A doped cell is one arrangement, and not an average over them. So the arrangement, and the cell's shape, can decide the sign of a change, and of a trend with the share.", "The learned potential slightly favours polar forms. Of the first 135 cells that were searched again from another seed, two ended lower, by 1 and 4 meV per formula unit. "], "doubts": ["Some of these results are doubtful; see the notes after them."], "static_permittivity_along_a_b_c": {"r²SCAN+rVV10": [54.5, 52.3, 21.9], "PBEsol": [58.7, 57.9, 23.5], "LDA": [49.1, 46.3, 22.7]}, "mean_static_permittivity": {"r²SCAN+rVV10": 42.9, "PBEsol": 46.7, "LDA": 39.4}, "optical_permittivity_along_a_b_c": {"PBEsol on the r²SCAN+rVV10 structure": [6.38, 6.16, 5.54], "PBEsol": [6.37, 6.15, 5.53], "LDA": [6.45, 6.2, 5.57]}, "along a (the most polarisable axis in PBEsol)": {"static_permittivity's_numerical_range": {"r²SCAN+rVV10": [53.3, 55.9], "PBEsol": [57.3, 60.4], "LDA": [48.2, 50.1]}, "permittivity_between_fields_of_±1_MV_per_cm": {"r²SCAN+rVV10": 54.9, "PBEsol": 59.6, "LDA": 49.0}, "polarisation_gained_in_each_field_uC_per_cm2": {"r²SCAN+rVV10": [4.54, 5.0], "PBEsol": [4.82, 5.56], "LDA": [4.14, 4.35]}, "energy_stored_in_each_field_J_per_cm3": {"r²SCAN+rVV10": [2.23, 2.55], "PBEsol": [2.36, 2.84], "LDA": [2.05, 2.19]}}, "soft_mode_along_a_b_c_per_cm": {"r²SCAN+rVV10": [233, 153, 267], "PBEsol": [222, 143, 257], "LDA": [233, 224, 374]}, "its_share_of_the_ions'_permittivity": {"r²SCAN+rVV10": [0.21, 0.23, 0.13], "PBEsol": [0.17, 0.24, 0.13], "LDA": [0.14, 0.13, 0.16]}, "the_cell's_lowest_and_highest_optical_vibration_per_cm": {"PBEsol": [72, 1031]}, "gap_eV": {"r²SCAN+rVV10": 2.39, "PBEsol": 2.01, "LDA": 1.99, "HSE06": 3.5, "dielectric-dependent hybrid": 3.48}, "dielectric-dependent_hybrid's_share_of_exact_exchange": 0.166, "space_group": {"r²SCAN+rVV10": "P1, with a polar distortion", "PBEsol": "P1, with a polar distortion", "LDA": "P1, with a polar distortion"}, "a_b_c_A": {"r²SCAN+rVV10": [3.799, 3.768, 9.493], "PBEsol": [3.793, 3.765, 9.519], "LDA": [3.758, 3.735, 9.418]}, "angles_deg": {"r²SCAN+rVV10": [90.5, 90.9, 90.0], "PBEsol": [90.5, 90.9, 90.0], "LDA": [90.5, 90.8, 89.9]}, "volume_per_formula_unit_A3": {"r²SCAN+rVV10": 33.97, "PBEsol": 33.98, "LDA": 33.04}, "mean_polar_shift_of_Ti_along_a_b_c_A": {"r²SCAN+rVV10": [-0.02, -0.016, -0.03], "PBEsol": [-0.018, -0.015, -0.03], "LDA": [-0.018, -0.013, -0.029]}, "polarisation_of_the_ions'_shifts_by_formal_charges_uC_per_cm2": {"r²SCAN+rVV10": 19.0, "PBEsol": 18.4, "LDA": 17.7}, "what_explains_them_in_r²SCAN+rVV10": {"by_element": {"Ti": {"mean_bond_A": 1.943, "shortest_bond_A": 1.8, "coordination": 5.8, "largest_shift_A": 0.16, "mean_PBEsol_born_charge_along_a_b_c_e": [6.41, 6.13, 5.18]}, "Be": {"mean_bond_A": 1.552, "shortest_bond_A": 1.521, "coordination": 3.0, "largest_shift_A": 0.83, "mean_PBEsol_born_charge_along_a_b_c_e": [2.1, 2.01, 2.16]}, "O": {"largest_shift_A": 0.56, "mean_PBEsol_born_charge_along_a_b_c_e": [-3.07, -2.93, -2.54]}}, "framework's_bonds": {"ideal": 48, "lost": 3, "new": 0}, "valence_edge": {"over_the_mean_potential_at_the_oxygen_cores_eV": 122.47, "elements'_shares": {"O": 0.95, "Ti": 0.05}}, "conduction_edge": {"over_the_mean_potential_at_the_oxygen_cores_eV": 124.86, "elements'_shares": {"Ti": 0.98}}}, "changes": {"from": "anatase TiO₂, stress-free", "1000 over the mean static permittivity": {"r²SCAN+rVV10": 2.3, "PBEsol": 2.1, "LDA": 3.0, "methods_agree_on_the_sign": "yes"}, "the permittivity between fields of ±1 MV/cm along the most polarisable axis": {"r²SCAN+rVV10": -2.4, "PBEsol": -3.0, "LDA": -4.1, "methods_agree_on_the_sign": "yes"}, "the gap, in eV": {"r²SCAN+rVV10": -0.16, "PBEsol": -0.13, "LDA": -0.12, "HSE06": -0.19, "dielectric-dependent hybrid": -0.02, "methods_agree_on_the_sign": "too close to tell"}}, "r²SCAN+rVV10_structure": {"cell_A": [[3.799, 3.769, -0.046], [3.798, -3.767, -0.015], [0.077, 0.038, -9.493]], "fractional_positions": {"Ti": "0.0040 0.5125 0.5033; 0.4869 0.9807 0.4972; 0.2476 0.2481 0.2523; 0.0045 0.9922 0.0061; 0.7328 0.2236 0.7386; 0.7482 0.7391 0.2493; 0.5068 0.4918 0.9997", "Be": "0.2961 0.8620 0.7938; 0.1896 0.3343 0.7685", "O": "0.9917 0.4864 0.2886; 0.9816 0.4964 0.7086; 0.0764 0.0640 0.7897; 0.5045 0.0008 0.2877; 0.2441 0.2585 0.0440; 0.2481 0.2505 0.4610; 0.5311 0.9418 0.7085; 0.0064 0.9863 0.2063; 0.2326 0.7557 0.5178; 0.2738 0.7611 0.9486; 0.4551 0.4244 0.7899; 0.7391 0.2373 0.5422; 0.7661 0.7337 0.0350; 0.7376 0.7353 0.4524; 0.7501 0.2325 0.9568; 0.4952 0.5009 0.2042"}}, "notes_on_the_results": {"doubts": ["In r²SCAN+rVV10, PBEsol and the LDA the cell is polar, so its permittivity may be a frozen ferroelectric's, and far from that at room temperature."]}, "run_times": ["a search with the learned potential PET-MAD (25 atoms): 125 s on 16 vCPUs (Intel Xeon).", "PBEsol relaxation in VASP, 3 runs (25 atoms): 136 to 188 s each on 16 vCPUs (AMD EPYC).", "PBEsol forces on displaced atoms in VASP, 6 runs (25 atoms): 717 to 1,663 s each on 16 vCPUs (AMD EPYC, Intel Xeon).", "r²SCAN+rVV10 relaxation in VASP (25 atoms): 815 s on 16 vCPUs (AMD EPYC).", "PBEsol permittivity and Born charges by perturbation theory in VASP, 2 runs (25 atoms): 456 to 724 s each on 16 vCPUs (AMD EPYC, Intel Xeon).", "r²SCAN+rVV10 forces on displaced atoms in VASP, 5 runs (25 atoms): 636 to 1,324 s each on 16 vCPUs (AMD EPYC, Intel Xeon).", "r²SCAN+rVV10 relaxation under constant forces in VASP, 2 runs (25 atoms): 620 to 671 s each on 16 vCPUs (AMD EPYC, Intel Xeon).", "r²SCAN+rVV10 levels on a fine mesh in VASP (25 atoms): 335 s on 16 vCPUs (Intel Xeon).", "PBEsol relaxation under constant forces in VASP, 2 runs (25 atoms): 173 to 182 s each on 16 vCPUs (AMD EPYC).", "PBEsol levels on a fine mesh in VASP, 2 runs (25 atoms): 168 to 178 s each on 16 vCPUs (Intel Xeon).", "LDA relaxation in VASP (25 atoms): 239 s on 16 vCPUs (AMD EPYC).", "LDA forces on displaced atoms in VASP, 5 runs (25 atoms): 89 to 831 s each on 16 vCPUs (AMD EPYC, Intel Xeon).", "LDA permittivity and Born charges by perturbation theory in VASP (25 atoms): 454 s on 16 vCPUs (AMD EPYC).", "LDA relaxation under constant forces in VASP, 2 runs (25 atoms): 99 to 147 s each on 16 vCPUs (AMD EPYC, Intel Xeon).", "LDA levels on a fine mesh in VASP (25 atoms): 184 s on 16 vCPUs (AMD EPYC).", "HSE06 single point in VASP (25 atoms): 658 s on 32 vCPUs (AMD EPYC).", "dielectric-dependent hybrid single point in VASP (25 atoms): 455 s on 32 vCPUs (AMD EPYC)."]}